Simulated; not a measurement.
{"formula": "CsInP2O7", "space_group": "P2_1/c", "property": "lattice thermal conductivity", "of": {"temperature_K": 600}, "method": {"name": "the phonons' Boltzmann equation with three-phonon, four-phonon and isotope scattering, and wave-like tunnelling between branches, on forces from r²SCAN", "program": "The DFT code, phono3py 4.13 and FourPhonon 1.3, with our own scripts for the force constants", "known_error": "In our tests near 300 K, some in PBEsol, crystals that were too anharmonic for this method or had imaginary modes came out at 0.3 to 4 times the measured value."}, "notes": ["An element's sites are numbered in the order in which the structure lists them.", "Wavevectors q are in the reciprocal axes of the conventional cell.", "The remaining notes are on the crystal's structure and ground state.", "The gap in r²SCAN is typically 20 to 30% too narrow, by our tests."], "caution": "Some of these results are doubtful; see the notes after them.", "values": {"conductivity_W_per_m_K": null}, "structure": {"cell": {"a": 7.756, "b": 10.424, "c": 8.648, "beta": 104.6}, "sites": [["Cs", "4e", 0.1944, 0.1968, 0.0443], ["In", "4e", 0.2382, 0.6012, 0.2577], ["P", "4e", 0.1327, 0.593, 0.8299], ["P", "4e", 0.4274, 0.6291, 0.6834], ["O", "4e", 0.0021, 0.0028, 0.2303], ["O", "4e", 0.0852, 0.7283, 0.7657], ["O", "4e", 0.1512, 0.5811, 0.006], ["O", "4e", 0.3193, 0.6009, 0.5156], ["O", "4e", 0.3249, 0.5575, 0.8007], ["O", "4e", 0.3861, 0.0724, 0.7741], ["O", "4e", 0.4419, 0.7291, 0.2272]], "relaxed_in": "r²SCAN", "starting_structure": "a measured one from the Crystallography Open Database"}, "ground_state": {"method": "r²SCAN", "program": "dft", "energy_above_hull_meV_per_atom": 0, "magnetic_order": "none"}, "notes_on_the_results": {"notes": ["The conductivity isn't settled, since the calculation gives its phonons a mean width of 13.2% of their frequencies, which is too wide for the method, whose limit is 8%. That width may be the method's error, since the crystal has stiff bonds, with phonons up to 1251 cm⁻¹, and where such bonds swing, as in a molecular ion, this method can overstate four-phonon scattering. Without four-phonon scattering, whose calculated rates are unsure once they are so high, the mean width would be 5.6%. The fitted force constants give no imaginary phonon.", "The solution itself came to 0.67 W/(m K), as a mean over directions. That and the figures below may be far off, and count as no values. In our tests, crystals that were too anharmonic mostly came out at 0.4 to 0.9 times their measured conductivities, but CuI at 4 times. The force constants were fitted to the forces in 70 randomly displaced supercells, with Born charges found by perturbation theory with r²SCAN.", "By direction, the solution came to 0.62 W/(m K) along a, 0.61 along b and 0.80 along c.", "The heat capacity is 2.34 MJ/(m³ K). In displacements as large as classical thermal motion's, the cubic forces are 19% of the harmonic ones. The strongest bonds set that figure, which says little of a loosely held atom. Over all the modes, most of which carry little heat, the phonons' widths are on average 13.2% of their frequencies, and would be 5.6% without four-phonon scattering. Four-phonon collisions make 45% of the scattering of those that carry the heat.", "Half of the heat is carried by phonons below 76 cm⁻¹, and nine tenths below 617, in a spectrum that reaches 1251 and whose widest gap runs from 748 to 901. Half is carried by free paths of over 0.52 nm, in modes that hold 3.8% of the heat capacity. Half is carried by phonons that are faster than 1.4 km/s, and half by those that live longer than 0.47 ps. These medians follow whichever modes still carry the heat, so more scattering can raise them.", "By frequency, in steps of 200 cm⁻¹ from zero, the shares of the heat are 73, 8, 8, 1, 4 and 4%, with 1% above 1200. By branch, counted from the lowest at each wavevector, the first 6 carry 8, 19, 6, 6, 2 and 1%, and the other 126 together 58%.", "These are the 8 modes with the largest shares of the heat on this mesh of 125 wavevectors, each with its number of equivalent wavevectors, its frequency, speed and lifetime, and their joint share: branch 2 at q = (0, 1/5, 0), ×2, 22 cm⁻¹, 3.2 km/s, 5.5 ps, 5.3%; branch 2 at q = (0, 0, 1/5), ×2, 21 cm⁻¹, 2.5 km/s, 7.0 ps, 5.1%; branch 4 at q = (0, 0, 1/5), ×2, 40 cm⁻¹, 3.8 km/s, 2.3 ps, 4.0%; branch 3 at q = (0, 1/5, 0), ×2, 28 cm⁻¹, 3.4 km/s, 3.0 ps, 3.3%; branch 2 at q = (1/5, 1/5, −1/5), ×4, 33 cm⁻¹, 2.1 km/s, 2.8 ps, 2.5%; branch 1 at q = (1/5, 0, 0), ×2, 24 cm⁻¹, 2.4 km/s, 2.4 ps, 1.9%; branch 1 at q = (0, 1/5, 0), ×2, 15 cm⁻¹, 2.3 km/s, 3.1 ps, 1.5%; branch 2 at q = (1/5, 0, 1/5), ×2, 36 cm⁻¹, 2.2 km/s, 2.1 ps, 1.0%. The modes nearest Γ also stand for the longer waves that the mesh misses, so their shares, and those of the lowest frequencies, depend on the mesh. The four-phonon rates are sampled at random, so the lifetime and share of a mode that is scattered mostly that way can be far off.", "It would be 32% higher without four-phonon scattering, the same with one isotope of each element, and the same by relaxation times, which treat every collision as resisting the flow. Tunnelling between modes gives 77% of it, or 0.52 W/(m K), which is left out of the shares of the heat above. Our own correction for the longest sound waves, which phono3py's mesh samples poorly, gives 2% of the conductivity. In grains of 100 nm, whose walls scatter every phonon, it is 0.67 W/(m K), or 100% as much. That includes 0.52 W/(m K) of tunnelling, which was calculated again with the walls' scattering added to the modes' widths. Of the heat in those grains, tunnelling aside, half is carried below 81 cm⁻¹ and nine tenths below 622, and the lowest three branches carry 32%. With tunnelling, the conductivity within such a grain is 0.62 W/(m K) along a, 0.61 along b and 0.79 along c. Tunnelling isn't calculated again for the mean values without four-phonon scattering and with one isotope of each element, but is held at 0.52 W/(m K).", "By the fitted force constants, the lowest optical mode at Γ is 33 cm⁻¹, with 56% of its kinetic energy on O (22% on O3 and 11% on O2) and 36% on Cs; and the lowest mode of the waves that double the cell, at q = (0, 1/2, 0), is 35 cm⁻¹, with 52% of its kinetic energy on Cs, 23% on O and 16% on In. Under 40 cm⁻¹ the fit can be off by tens of cm⁻¹, and can hide a weak instability. A mode can be low because its atoms are heavy, so these shares needn't show which atom is held most loosely.", "At 600 K its phonons are strongly damped. Heat then also shifts their frequencies, which is left out, and can change the value by a third or more. The widths and the four-phonon share may be too high, and the conductivity too low, since the crystal has stiff bonds, with phonons up to 1251 cm⁻¹, and where such bonds swing, as in a molecular ion, this method can overstate four-phonon scattering.", "A separate calculation of its harmonic spectrum, by frozen waves, found no imaginary mode at its own wavevectors."]}, "run_times": {"this_property": ["Drawing of randomly displaced supercells: 5 s on 4 vCPUs (Intel Xeon).", "r²SCAN single point, 74 runs: from 7 s (176 atoms, 1 k-point) to 2.2 min (220 atoms, 4 k-points) on 16 vCPUs, summing to 37 min.", "r²SCAN DFPT permittivity and Born charges with their ground state (44 atoms, 16 k-points, further k-points of its own for the field's response): 98 s on 16 vCPUs (Intel Xeon).", "phono3py and FourPhonon, phonon Boltzmann transport with three-phonon scattering and randomly sampled four-phonon processes, after a fit of force constants to given forces (44 atoms, 125 three-phonon q-points): 20 min on 16 vCPUs (Intel Xeon).", "Together these used 16 vCPU-hours."]}}